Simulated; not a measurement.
{"property": "cleavage", "host": "AuSn", "host_structure": "NiAs-type", "plane": "(1 0 -1 0)", "series": ["The cleavage of NiAs-type AuSn", "The cleavage of NiAs-type crystals on (1 0 -1 0)"], "definition": "The work of separation is the energy to part the crystal at a cut, per unit area, and so is the sum of the two new faces' energies. The rigid one moves the two sides apart with no atom relaxed, and the traction is its slope with the opening. The cut is the one with the lowest relaxed work that was found in the plane's own cell, and the lowest work also counts any wider cell that was searched. Griffith's toughness is the stress intensity at which a sharp mode-I crack on this plane releases the lowest work, by anisotropic elasticity in plane strain. It is given as a range over the directions of the crack's front. It leaves out lattice trapping and plastic flow, so a ductile metal's real toughness is far higher. The z axis is the plane's normal, so a slab's upper face is (1 0 -1 0).", "method": "r²SCAN in VASP 6.6.1 (a patched build), on 20 atoms that are 18.9 Å thick, in a cell of 4.36 × 5.61 Å, with about 12.5 Å of vacuum once they're apart. The learned potential PET-MAD ranked 6 cuts of the plane's own cell, and searched the lowest for other forms, in 106 relaxations from shakes and bursts of heat. It searched 3 doubled cells likewise, for reconstructions and stepped cuts, in 1094 more. r²SCAN then relaxed the starts that are listed, and every value and structure here is DFT's. No atom was added or removed, and a reconstruction of a longer period would be missed. Proposed forms in which a layer peels off were left out, since in a metastable crystal they begin another phase. So were clean faces on which the search's heat or hard shakes had put an atom on another element's site, or sunk one metal below another, which takes diffusion. The slab's middle, with 4 of its atoms, was held as in the crystal. The rest was relaxed on 32 k-points, and the energy is on 98 k-points, with Methfessel–Paxton smearing of 0.2 eV and, where its faces differ, a dipole correction. A relaxation had that only if the slab has a gap and its two vacuum levels differ by over 1 eV. The closed cell has the same points in the plane, and its cut was opened by lengthening its third vector, with fewer points along that as it opens, which can move the curve's tail by up to 3% of the work. All values are from plane waves to 600 eV and the PAW datasets Au_sv_GW and Sn_d_GW. Stresses were corrected for the basis's Pulay stress. The clean cells were run without spin. PBEsol, RPBE and r²SCAN+rVV10 repeated the key energies, and the traction at r²SCAN's peak, as single points on its structures, strained to their own lattices, but for r²SCAN+rVV10, which is on r²SCAN's. The other functionals had the starting moments of r²SCAN's magnetic states, and tried no others. Bader's charges are from critic2. Neighbours are listed out to 3.47 Å, or to 1.22 times the nearest one's distance if that is more, and gaps are those on the k-mesh. There is no spin–orbit coupling, zero-point motion or temperature.", "known_errors": "The main method missed its check against published measurements, most of them taken from abstracts or at second hand: Griffith's toughness was off by 64% (1.3 MPa√m) at the median of 12 measured planes of metallic crystals, and too low in 9, as plastic flow adds to the real one, and the order was right in 60% of the pairs whose measurements differ by over 30%. The plane of lowest toughness was one that is seen to cleave most readily in 36 of 47 crystals. In a sample of planes, a finer k-mesh or a thicker slab moved the work by under 1%, but by 3% where a face reconstructs deeply. Single points in a second code, our DFT code, on the same structures gave most works within 2%, and all within about 4%. With dispersion a slab still attracts its images: twice the vacuum raised such functionals' works by up to 0.013 J/m², which is 3% of a layered crystal's. A harder search of the wider cells was then added wherever a wider form competes, except in metallic elements, but such a plane may have a still lower one. The traction is that of the cut of the lowest rigid work, and on the learned potential another cut's peak is over 10% lower in 4% of planes.", "rigid_work_of_separation_J_per_m2": {"r2SCAN": 1.302, "PBEsol": 1.459, "RPBE": 0.855, "r2SCAN+rVV10": 1.727}, "relaxed_work_of_separation_J_per_m2": {"r2SCAN": 1.214, "PBEsol": 1.394, "RPBE": 0.772, "r2SCAN+rVV10": 1.611}, "relaxed_work_of_separation_in_a_wider_cell_J_per_m2": {"r2SCAN": 1.218, "PBEsol": 1.41, "RPBE": 0.752, "r2SCAN+rVV10": 1.623}, "agreement_on_the_lowest_work": "The methods span 0.859 J/m², or 69% of their mean size.", "peak_traction_GPa": {"r2SCAN": 8.66, "PBEsol": 9.71, "RPBE": 6.41, "r2SCAN+rVV10": 9.91}, "agreement_on_the_traction": "The methods span 3.5 GPa, or 40% of their mean size.", "opening_at_the_peak_r2SCAN_ang": 0.45, "Griffith_toughness_r2SCAN_MPa_sqrt_m": [0.259, 0.321], "stiffness_along_the_normal_r2SCAN_GPa": 108, "cut": {"bonds_broken_in_the_cell": "4 Au–Sn of 2.88 Å", "outermost_atoms": "1 Sn on both faces", "gap_between_its_atomic_planes_ang": 1.26, "bonds_broken_per_nm2": 16.4, "rigid_work_per_broken_bond_r2SCAN_eV": 0.5}, "perfect_crystal_r2SCAN": {"space_group": "P6_3/mmc (194)", "conventional_cell_to_which_the_indices_refer": {"a_ang": 4.357, "c_ang": 5.607, "gamma": 120.0}, "atoms": [{"element": "Sn", "neighbours_ang": "6 Au at 2.880", "bader_charge_e": 0.69}, {"element": "Au", "neighbours_ang": "2 Au at 2.803, 6 Sn at 2.880", "bader_charge_e": -0.69}]}, "rigid_opening_r2SCAN": {"columns": ["opening_ang", "energy_J_per_m2", "traction_GPa"], "rows": ["0 | 0.0 | 0.25", "0.15 | 0.048 | 5.5", "0.3 | 0.153 | 7.96", "0.45 | 0.279 | 8.66", "0.6 | 0.408 | 8.42", "0.8 | 0.566 | 7.45", "1.05 | 0.734 | 6.07", "1.4 | 0.914 | 4.37", "1.9 | 1.085 | 2.59", "2.6 | 1.211 | 1.16", "3.6 | 1.274 | 0.42", "apart | 1.302 | –"]}, "starts_on_the_coarser_mesh_r2SCAN": [{"start": "the potential's lowest", "work_J_per_m2": 1.27, "ended": "with atoms on other sites"}, {"start": "the rigid cut", "work_J_per_m2": 1.21, "ended": "as the one given"}, {"start": "the rigid cut", "cut": {"bonds_broken_in_the_cell": "2 Au–Au of 2.80 Å, 6 Au–Sn of 2.88 Å", "outermost_atoms": "1 Au on both faces", "shape": "it shares one atomic plane's atoms between the sides"}, "work_J_per_m2": 1.78}, {"start": "another start's end, with its atoms renumbered", "work_J_per_m2": 1.27}, {"start": "a shake of the best", "work_J_per_m2": 1.21}, {"start": "the potential's lowest", "cells": 2, "work_J_per_m2": 1.22, "ended": "as the one given"}, {"start": "the potential's lowest", "cells": 2, "work_J_per_m2": 1.29, "ended": "before it had converged"}], "relaxed_slab_r2SCAN": {"work_function_eV": 4.37, "outermost_atoms_of_either_face": [{"element": "Sn", "depth_ang": 0.0, "moved_outwards_ang": -0.21, "moved_sideways_ang": 0.0, "neighbours_ang": "4 Au at 2.846", "bader_charge_e": 0.58}, {"element": "Au", "depth_ang": 1.18, "moved_outwards_ang": -0.13, "moved_sideways_ang": 0.0, "neighbours_ang": "2 Sn at 2.793, 2 Au at 2.803, 2 Sn at 2.846, 1 Sn at 2.858", "bader_charge_e": -0.66}, {"element": "Sn", "depth_ang": 2.22, "moved_outwards_ang": 0.08, "moved_sideways_ang": 0.0, "neighbours_ang": "4 Au at 2.793, 2 Au at 2.965", "bader_charge_e": 0.67}], "structure": {"cell_ang": [[4.357, 0.0, 0.0], [0.0, 5.607, 0.0], [0.0, 0.0, 30.1]], "atoms_ang": ["Sn 0.000 -4.205 6.460", "Au 2.179 0.000 7.638", "Au 2.179 -2.803 7.638", "Sn 0.000 -1.402 8.682", "Sn 2.179 -4.205 10.129", "Au 4.357 -0.020 11.306", "Au 4.357 -2.783 11.306", "Sn 2.179 -1.402 12.570", "Sn 4.357 -4.205 13.797", "Au 6.536 0.000 15.054", "Au 6.536 -2.803 15.054", "Sn 4.357 -1.402 16.312", "Sn 6.536 -4.205 17.539", "Au 8.714 0.020 18.803", "Au 8.714 -2.823 18.803", "Sn 6.536 -1.402 19.980", "Sn 8.714 -4.205 21.427", "Au 10.893 0.000 22.470", "Au 10.893 -2.803 22.470", "Sn 8.714 -1.402 23.649"]}}, "slab_in_the_wider_cell_r2SCAN": {"cell": "4.36 × 11.21 Å", "sort": "a reconstruction of the same cut", "work_function_eV": 4.32, "outermost_atoms_of_either_face": [{"element": "Sn", "depth_ang": 0.0, "neighbours_ang": "2 Au at 2.848, 2 Au at 2.889", "bader_charge_e": 0.56}, {"element": "Sn", "depth_ang": 0.15, "neighbours_ang": "2 Au at 2.772, 1 Au at 2.809, 1 Au at 3.243", "bader_charge_e": 0.66}, {"element": "Au", "depth_ang": 1.14, "neighbours_ang": "2 Sn at 2.786, 2 Sn at 2.848, 1 Au at 2.853, 1 Au at 2.899, 1 Sn at 2.901", "bader_charge_e": -0.68}, {"element": "Au", "depth_ang": 1.26, "neighbours_ang": "2 Sn at 2.738, 1 Sn at 2.809, 1 Au at 2.853, 2 Sn at 2.889, 1 Sn at 2.909", "bader_charge_e": -0.9}, {"element": "Au", "depth_ang": 1.41, "neighbours_ang": "2 Sn at 2.772, 1 Sn at 2.784, 2 Au at 2.804, 2 Sn at 3.294, 1 Sn at 3.394", "bader_charge_e": -0.64}], "structure": {"cell_ang": [[4.357, 0.0, 0.0], [0.0, 11.213, 0.0], [0.0, 0.0, 30.1]], "atoms_ang": ["Sn -0.021 -4.498 6.303", "Au 2.159 -0.195 7.868", "Au 2.157 -3.063 7.446", "Sn -0.020 -1.726 8.553", "Sn 2.162 -4.373 10.034", "Au 4.341 -0.116 11.383", "Au 4.341 -2.897 11.117", "Sn 2.164 -1.562 12.506", "Sn 4.358 -4.208 13.796", "Au 6.536 -0.003 15.054", "Au 6.536 -2.806 15.054", "Sn 4.358 -1.404 16.312", "Sn 6.551 -4.050 17.602", "Au 8.731 0.087 18.707", "Au 8.732 -2.715 18.991", "Sn 6.554 -1.239 20.074", "Sn 8.735 -3.887 21.555", "Au 10.916 0.302 22.541", "Au 10.915 -2.549 22.662", "Sn 8.737 -1.114 23.805", "Sn -2.198 2.722 6.450", "Au 2.157 5.300 7.566", "Au -0.019 1.563 7.714", "Sn -0.022 4.145 8.756", "Sn 2.160 1.297 10.170", "Au 4.341 5.514 11.401", "Au 4.339 2.736 11.251", "Sn 2.163 4.121 12.567", "Sn 4.358 1.399 13.796", "Au 6.536 5.604 15.054", "Au 6.536 2.801 15.054", "Sn 4.358 4.202 16.312", "Sn 6.552 1.480 17.541", "Au 8.732 5.717 18.725", "Au 8.733 2.865 18.857", "Sn 6.555 4.304 19.937", "Sn 8.737 1.456 21.351", "Au 10.913 5.796 22.239", "Au 13.091 4.038 22.394", "Sn 10.913 2.879 23.657"]}}, "run_times": ["r²SCAN relaxation of the crystal, in VASP (4 atoms): 704 s on 16 vCPUs (AMD EPYC).", "a search of cuts and their faces on the learned potential PET-MAD (20 atoms): 376 s on 16 vCPUs (AMD EPYC).", "r²SCAN relaxation of a slab, in VASP, 5 runs (20 atoms): 1,563 to 6,696 s each on 16 vCPUs (AMD EPYC, Intel Xeon).", "r²SCAN relaxation of a slab, from a shake, in VASP (20 atoms): 4,496 s on 16 vCPUs (AMD EPYC).", "r²SCAN single point of a slab, in VASP, 4 runs (20 atoms): 1,146 to 3,080 s each on 16 vCPUs (AMD EPYC).", "r²SCAN single point of the closed cell, in VASP (20 atoms): 2,498 s on 16 vCPUs (AMD EPYC).", "r²SCAN single point of a partly opened cut, in VASP, 10 runs (20 atoms): 1,680 to 3,886 s each on 16 vCPUs (AMD EPYC).", "PBEsol relaxation of the crystal, in VASP (4 atoms): 75 s on 16 vCPUs (AMD EPYC).", "PBEsol single point of the closed cell, in VASP (20 atoms): 1,538 s on 16 vCPUs (AMD EPYC).", "PBEsol single point of a slab, in VASP, 2 runs (20 atoms): 1,805 to 2,158 s each on 16 vCPUs (AMD EPYC, Intel Xeon).", "PBEsol single point of a partly opened cut, in VASP (20 atoms): 1,651 s on 16 vCPUs (AMD EPYC).", "RPBE relaxation of the crystal, in VASP (4 atoms): 90 s on 16 vCPUs (AMD EPYC).", "RPBE single point of the closed cell, in VASP (20 atoms): 1,385 s on 16 vCPUs (AMD EPYC).", "RPBE single point of a slab, in VASP, 2 runs (20 atoms): 2,008 to 3,058 s each on 16 vCPUs (AMD EPYC).", "RPBE single point of a partly opened cut, in VASP (20 atoms): 1,657 s on 16 vCPUs (Intel Xeon).", "r²SCAN+rVV10 single point of the closed cell, in VASP (20 atoms): 2,395 s on 16 vCPUs (AMD EPYC).", "r²SCAN+rVV10 single point of a slab, in VASP, 2 runs (20 atoms): 3,049 to 4,732 s each on 16 vCPUs (AMD EPYC).", "r²SCAN+rVV10 single point of a partly opened cut, in VASP (20 atoms): 2,827 s on 16 vCPUs (AMD EPYC).", "a search of faces in a wider cell on the learned potential PET-MAD, 6 runs (40 atoms): 574 to 1,707 s each on 16 vCPUs (AMD EPYC, Intel Xeon).", "r²SCAN relaxation of a slab, in VASP, 7 runs (40 atoms): 1,950 to 13,957 s each on 32 vCPUs (AMD EPYC).", "r²SCAN single point of a slab, in VASP, 2 runs (40 atoms): 3,166 to 6,797 s each on 32 vCPUs (AMD EPYC).", "PBEsol single point of a slab, in VASP, 2 runs (40 atoms): 4,400 to 6,983 s each on 32 vCPUs (AMD EPYC).", "RPBE single point of a slab, in VASP, 2 runs (40 atoms): 6,652 to 8,145 s each on 32 vCPUs (AMD EPYC, Intel Xeon).", "r²SCAN+rVV10 single point of a slab, in VASP, 2 runs (40 atoms): 2,753 to 11,317 s each on 32 vCPUs (AMD EPYC).", "r²SCAN phonons and stiffness of the unstrained crystal, in VASP (32 atoms): 10,975 s on 32 vCPUs (Intel Xeon)."]}